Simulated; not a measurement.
{"formula": "Zr20Si13", "space_group": "P2/m", "property": "electric field gradients and quadrupole couplings", "method": {"name": "r²SCAN", "program": "dft", "known_error": "In our tests on 74 crystals, 83 quadrupole couplings of various elements lay typically 10% from the measured ones, and within 25% four times in five, though small ones can be far off."}, "notes": ["The gradients are for atoms at rest. Vzz is the tensor's principal value of largest size. A coupling is the size of eQVzz/h, for the isotope's tabulated quadrupole moment Q (Stone, IAEA, INDC(NDS)-0833, 2021). A site's number counts its element's sites in the structure's order."], "caution": "Some of these results are doubtful; see the notes after them.", "values": {"sites": {"Zr1": {"Vzz_1e21_V_per_m2": 3.56, "asymmetry": 0.18, "Vzz_axis": "along a (towards a neighbouring Zr)", "isotope": "91Zr", "quadrupole_coupling_size_MHz": 15.2, "highest_NQR_line_MHz": 4.52}, "Zr2": {"Vzz_1e21_V_per_m2": 3.23, "asymmetry": 0.04, "Vzz_axis": "along a (towards a neighbouring Zr)", "isotope": "91Zr", "quadrupole_coupling_size_MHz": 13.8, "highest_NQR_line_MHz": 4.13}, "Zr3": {"Vzz_1e21_V_per_m2": 3.62, "asymmetry": 0.19, "Vzz_axis": "along a (towards a neighbouring Zr)", "isotope": "91Zr", "quadrupole_coupling_size_MHz": 15.4, "highest_NQR_line_MHz": 4.59}, "Zr4": {"Vzz_1e21_V_per_m2": 3.33, "asymmetry": 0.03, "Vzz_axis": "along a (towards a neighbouring Zr)", "isotope": "91Zr", "quadrupole_coupling_size_MHz": 14.2, "highest_NQR_line_MHz": 4.25}, "Zr5": {"Vzz_1e21_V_per_m2": 4.39, "asymmetry": 0.02, "Vzz_axis": "at 87° to its shortest bond (to Si)", "isotope": "91Zr", "quadrupole_coupling_size_MHz": 18.7, "highest_NQR_line_MHz": 5.61}, "Zr6": {"Vzz_1e21_V_per_m2": -8.43, "asymmetry": 0.15, "Vzz_axis": "along b (towards a neighbouring Si)", "isotope": "91Zr", "quadrupole_coupling_size_MHz": 35.9, "highest_NQR_line_MHz": 10.7}, "Zr7": {"Vzz_1e21_V_per_m2": -7.66, "asymmetry": 0.1, "Vzz_axis": "towards a neighbouring Si", "isotope": "91Zr", "quadrupole_coupling_size_MHz": 32.6, "highest_NQR_line_MHz": 9.76}, "Zr8": {"Vzz_1e21_V_per_m2": 4.74, "asymmetry": 0.36, "Vzz_axis": "at 90° to its shortest bond (to Si)", "isotope": "91Zr", "quadrupole_coupling_size_MHz": 20.2, "highest_NQR_line_MHz": 5.9}, "Si1": {"Vzz_1e21_V_per_m2": -1.1, "asymmetry": 0.09}, "Si2": {"Vzz_1e21_V_per_m2": 2.84, "asymmetry": 0.66}, "Si3": {"Vzz_1e21_V_per_m2": 2.93, "asymmetry": 0.62}, "Si4": {"Vzz_1e21_V_per_m2": 2.61, "asymmetry": 0.98}, "Si5": {"Vzz_1e21_V_per_m2": 3.28, "asymmetry": 0.34}}}, "structure": {"cell": {"a": 5.625, "b": 13.929, "c": 8.051, "beta": 90.01}, "sites": [["Zr", "2i", 0, 0.3342, 0], ["Zr", "2j", 0.5, 0.3352, 0], ["Zr", "2k", 0, 0.1675, 0.5], ["Zr", "2l", 0.5, 0.1682, 0.5], ["Zr", "2m", 0.2611, 0, 0.7365], ["Zr", "2n", 0.2497, 0.5, 0.2445], ["Zr", "4o", 0.2508, 0.3748, 0.6258], ["Zr", "4o", 0.2582, 0.1334, 0.1326], ["Si", "1a", 0, 0, 0], ["Si", "2m", 0.2459, 0, 0.3894], ["Si", "2n", 0.2491, 0.5, 0.8875], ["Si", "4o", 0.2472, 0.1971, 0.804], ["Si", "4o", 0.2493, 0.308, 0.307]], "relaxed_in": "r²SCAN", "starting_structure": "a guess, made by putting other elements into another crystal's structure, and relaxing or resizing it with learned potentials"}, "ground_state": {"method": "r²SCAN", "program": "dft", "energy_above_hull_meV_per_atom": 58, "magnetic_order": "none"}, "notes_on_the_results": {"notes": ["At Zr4, a coarser mesh of k-points changes the gradient by 5%.", "At Si1, Si2, Si3, Si4 and Si5, a coarser mesh of k-points may change the gradient by up to a quarter, or by 0.04 × 10²¹ V/m² where it is small.", "Where the asymmetry is near 1, Vzz's sign and axis say little."]}, "run_times": {"this_property": ["r²SCAN single point with electric field gradients, 2 runs (33 atoms): 22 s (105 k-points) and 31 s (162 k-points) on 16 vCPUs (AMD EPYC)."]}}